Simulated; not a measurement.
{"formula": "NbRhP", "space_group": "Pnma", "property": "Raman spectrum", "method": {"name": "harmonic modes at Γ, from force constants by perturbation theory in r²SCAN", "program": "The DFT code, with our own scripts for the modes and their symmetries", "known_error": "In our tests on 8 metals, half of 23 measured Raman lines were met within 2.1%, but three were 13 to 15% off."}, "notes": ["Only a few kinds of bond are examined in naming a mode's motion, so it may also stretch others.", "The lines' areas aren't calculated.", "The k-points can move a metal's low modes far: in our tests a denser mesh raised one by half in one metal, and made a large imaginary one real in another.", "Wavevectors q are in the reciprocal axes of the conventional cell."], "caution": "Some of these results are doubtful; see the notes after them.", "structure": {"cell": {"a": 6.352, "b": 3.744, "c": 7.156}, "sites": [["Nb", "4c", 0.0304, 0.25, 0.1665], ["Rh", "4c", 0.1483, 0.25, 0.5612], ["P", "4c", 0.2653, 0.25, 0.874]], "relaxed_in": "r²SCAN", "starting_structure": "a calculated one from the Materials Project"}, "values": {"lines_allowed_by_symmetry": 18, "strongest_line_cm-1": null, "strongest_line_percent_of_area": null, "strongest_line_efficiency_1e-9_per_cm_per_sr": null, "total_efficiency_1e-9_per_cm_per_sr": null, "lines": [{"frequency_cm-1": 77, "symmetry": "B2g", "kinetic_energy_and_motion": "Rh 53%, Nb 39%"}, {"frequency_cm-1": 109, "symmetry": "B1g", "kinetic_energy_and_motion": "Nb 52%, Rh 47%"}, {"frequency_cm-1": 131, "symmetry": "Ag", "kinetic_energy_and_motion": "Rh 79%, Nb 15%"}, {"frequency_cm-1": 139, "symmetry": "B3g", "kinetic_energy_and_motion": "Nb 61%, Rh 37%"}, {"frequency_cm-1": 147, "symmetry": "B2g", "kinetic_energy_and_motion": "Nb 48%, Rh 44%"}, {"frequency_cm-1": 161, "symmetry": "Ag", "kinetic_energy_and_motion": "Rh 52%, Nb 29%, P 18%"}, {"frequency_cm-1": 165, "symmetry": "Ag", "kinetic_energy_and_motion": "Nb 66%, Rh 22%"}, {"frequency_cm-1": 174, "symmetry": "B2g", "kinetic_energy_and_motion": "Rh 60%, Nb 39%"}, {"frequency_cm-1": 175, "symmetry": "B1g", "kinetic_energy_and_motion": "Nb 43%, Rh 40%, P 17%"}, {"frequency_cm-1": 181, "symmetry": "B3g", "kinetic_energy_and_motion": "Rh 50%, Nb 39%"}, {"frequency_cm-1": 212, "symmetry": "B2g", "kinetic_energy_and_motion": "Nb 63%, Rh 32%"}, {"frequency_cm-1": 215, "symmetry": "Ag", "kinetic_energy_and_motion": "Nb 68%, Rh 30%"}, {"frequency_cm-1": 304, "symmetry": "Ag", "kinetic_energy_and_motion": "P 73%, Nb 18%; stretches Rh–P"}, {"frequency_cm-1": 310, "symmetry": "B2g", "kinetic_energy_and_motion": "P 83%; stretches Rh–P"}, {"frequency_cm-1": 346, "symmetry": "B3g", "kinetic_energy_and_motion": "P 86%; stretches Rh–P"}, {"frequency_cm-1": 352, "symmetry": "B1g", "kinetic_energy_and_motion": "P 82%; stretches Rh–P"}, {"frequency_cm-1": 360, "symmetry": "Ag", "kinetic_energy_and_motion": "P 89%; stretches Rh–P"}, {"frequency_cm-1": 394, "symmetry": "B2g", "kinetic_energy_and_motion": "P 95%; stretches Rh–P"}], "optical_modes_by_where_symmetry_allows_them": {"Raman": "6Ag + 3B1g + 6B2g + 3B3g", "infrared": "5B1u + 2B2u + 5B3u", "neither Raman nor infrared": "3Au"}}, "ground_state": {"method": "r²SCAN", "program": "dft", "energy_above_hull_meV_per_atom": 0, "magnetic_order": "none"}, "notes_on_the_results": {"notes": ["In frozen waves, with the same functional and other k-points, the mode nearest to the one at 77 cm⁻¹ lies at 87, so that frequency is doubtful.", "In r²SCAN the crystal has no gap, so any laser would be in resonance.", "Its harmonic spectrum, by frozen waves, has a mode of 39i cm⁻¹ at q = (1/2, 1/2, 0), so the crystal may distort at 0 K, and all of this is for the undistorted structure."]}, "run_times": {"this_property": ["r²SCAN DFPT Γ-point phonons with their ground state (12 atoms, 540 k-points): 24 min on 16 vCPUs (AMD EPYC)."]}}